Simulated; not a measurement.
{"formula": "HfTi2", "space_group": "P6/mmm", "property": "magnetic ordering temperature, exchange couplings and magnons", "method": {"name": "r²SCAN linear response, with a classical Monte Carlo", "program": "The DFT code and UppASD 6.0.2"}, "notes": ["The spins are turned slightly, with all the electrons free to relax, and the energy is mapped on E = −Σ J e·e over pairs of unit vectors, so a positive J favours parallel spins.", "The Curie–Weiss temperature is much rougher than an ordering temperature, and can have the wrong sign where couplings compete.", "A coupling's neighbours are the number of such pairs that an atom of its first site has, on average.", "The values leave out spin–orbit coupling."], "caution": "Some of these results are doubtful; see the notes after them.", "values": {"neel_temperature_K": 427, "mean_field_temperature_K": 523, "curie_weiss_temperature_K": -178, "model_keeps_the_order": true, "magnon_bandwidth_meV": 522, "fastest_magnon_speed_km_per_s": 130, "slowest_magnon_speed_km_per_s": 110, "mean_spins_with_what_they_induce_μB": {"Ti": 0.59}, "chief_couplings": [{"pair": "Ti–Ti", "distance_Å": 2.74, "neighbours": 3, "spins": "opposed", "J_meV": -15.3}, {"pair": "Ti–Ti", "distance_Å": 2.95, "neighbours": 2, "spins": "parallel", "J_meV": 6.3}, {"pair": "Ti–Ti", "distance_Å": 4.03, "neighbours": 6, "spins": "opposed", "J_meV": -8.9}, {"pair": "Ti–Ti", "distance_Å": 4.74, "neighbours": 6, "spins": "parallel", "J_meV": 3.4}, {"pair": "Ti–Ti", "distance_Å": 5.47, "neighbours": 3, "spins": "opposed", "J_meV": -2.9}, {"pair": "Ti–Ti", "distance_Å": 6.22, "neighbours": 6, "spins": "opposed", "J_meV": 2.0}]}, "structure": {"cell": {"a": 4.738, "c": 2.954}, "sites": [["Hf", "1a", 0, 0, 0], ["Ti", "2d", "1/3", "2/3", 0.5]], "relaxed_in": "r²SCAN", "starting_structure": "a calculated one, made by putting other elements into a structure from the Materials Project or the Crystallography Open Database and relaxing it with the learned potential PET-OMat"}, "ground_state": {"method": "r²SCAN", "program": "dft", "energy_above_hull_meV_per_atom": 0, "magnetic_order": "antiferromagnetic"}, "notes_on_the_results": {"notes": ["The state that began with all its spins parallel has lost its moments, and lies 15 meV per spin above this order in r²SCAN, which is far less than parallel spins do in the model. So its spins don't follow the model, and none of these values can be relied on.", "In this calculation it is a metal.", "All of one atom's couplings add up to: Ti +135 meV. In such a sum each counts as positive where it favours this order. The model fades them out between 12 and 24 Å, and each sum is of the faded ones, though the chief couplings are given whole. In the model, parallel spins lie 91 meV per spin above this order, with the structure held.", "In the model this order is stable against every small turn, so no spiral, canting or other order lies lower.", "Moments this small change their size as they turn, which the model leaves out, so the temperatures may be wrong by a factor of two or more.", "The magnons are from linear spin-wave theory without anisotropy. The higher magnons would be broadened by the electrons' spin flips. The model holds these small moments at a fixed size, so its magnons may be far off.", "The response is on a k-mesh of 2,057 points, with a smearing of 0.1 eV.", "A metal's distant couplings converge slowly. In our test on 142 metals of up to 16 atoms, by the force theorem, a k-mesh 1.5 times as fine, with the couplings faded out by 36 Å, changed the mean-field temperature by a median 1%. It changed those stiffnesses and magnon speeds that we would give as values by a median 3%, and one in ten by over 14%, and it reversed the order's stability against small turns in 9 of the metals.", "The remaining notes are on the crystal's structure and ground state.", "Only some starts reach its moments, and DFT often gives such a metal moments that the real one lacks, so this one's may not be real."]}, "run_times": {"this_property": ["r²SCAN single point (3 atoms, 324 k-points, spin-polarised, light settings): 9 s on 4 vCPUs (AMD EPYC).", "r²SCAN single point with exchange couplings (3 atoms, 2,057 k-points, spin-polarised): 5.9 min on 4 vCPUs (Intel Xeon).", "UppASD, classical Heisenberg Monte Carlo temperature scan with the model's ground state and spin waves (2 spins and 1,972 couplings per cell, supercells of some thousands of spins): 6.8 min on 4 vCPUs (AMD EPYC).", "Together these used 51 vCPU-minutes."]}}